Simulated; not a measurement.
{"formula": "Ni0.75Mg0.25O", "space_group": "Fm-3m", "property": "random alloy", "of": {"alloy": "Ni1-xMgxO", "x": 0.25}, "method": {"name": "r²SCAN+U (U = 2.4 eV on Ni) on a special quasirandom cell of 64 atoms, at 0 K and without the entropy of mixing; the gap is HSE06's without spin–orbit coupling, from that cell's highest filled level to its lowest empty one", "program": "The DFT code, and icet 4.0 for the arrangement", "known_error": "In our tests on 44 magnetic insulators of 3d metals, HSE06 missed the measured gap, mostly an edge of absorption, by 0.7 eV on average, and was usually too wide."}, "notes": ["The gap is that of one small arrangement, whose outermost levels may lie on a few atoms, so it can differ in a larger cell.", "The cell's spins were started in the antiferromagnetic order that was found for NiO. No other start was tried, so a lower state may exist, and a real alloy's spins may be disordered. The mixing energy is taken from each end member's own lowest state, which for MgO has no moments.", "r²SCAN+U can choose the wrong magnetic order for an end member, or give one to a crystal that really has none.", "The distances are means over each shared site's 6 nearest atoms.", "The formation energy is relative to Ni's fitted energy, hcp Mg and O₂'s fitted energy."], "structure": {"cell": {"a": 4.187}, "sites": [[{"Ni": 0.75, "Mg": 0.25}, "4a", 0, 0, 0], ["O", "4b", 0.5, 0.5, 0.5]], "relaxed_in": "r²SCAN+U", "starting_structure": "one between the relaxed NiO and MgO, both begun in the structure of NiO, which is a measured one from the Crystallography Open Database"}, "values": {"band_gap_eV": 4.68, "mixing_energy_meV_per_atom": -5.9, "interaction_parameter_eV_per_shared_site": -0.063, "formation_energy_eV_per_atom": -1.693, "net_spin_moment_μB_per_atom": null, "mean_sizes_of_spin_moments_in_atomic_spheres_μB": {"Ni": 1.67}, "density_g_per_cm3": 5.98, "volume_Å3_per_atom": 9.17, "volume_above_vegards_law_percent": -0.1, "mean_nearest_neighbour_distances_Å": {"Ni–O": 2.09, "Mg–O": 2.09}}, "ground_state": {"method": "r²SCAN+U", "program": "dft", "energy_above_hull_meV_per_atom": 7}, "notes_on_the_results": {"notes": ["Among measured and predicted phases the hull is of MgNi3O4 (Pm-3m), and lies 13 meV per atom below the end members in this structure, from which the mixing energy is taken.", "The cell's net moment of 0.06 μB per atom doesn't count as a value, since it depends on how this one arrangement shares the atoms between the two directions of spin.", "The structure is the supercell's average, in NiO's symmetry, and the atoms lie up to 0.02 Å from its sites. A learned potential took the relaxation's first steps, and DFT finished it.", "The crystal lies 7 meV per atom above another structure of this formula, one from our own calculations in space group Pm-3m. That structure has a formation energy of −1.700 eV per atom and 9.3 Å³ per atom, and is listed with 8 atoms in its primitive cell. On its own mesh of k-points, that structure's gap is 3.6 eV in r²SCAN+U (a full calculation may find another magnetic order, and a gap that differs by about 1 eV)."]}, "run_times": {"this_property": ["r²SCAN+U single point, 10 runs: from 2 s (2 atoms, 8×8×8 k-mesh, spin-polarised) to 8 s (4 atoms, 1,323 k-points, spin-polarised) on 4 vCPUs, summing to 35 s.", "r²SCAN+U single point (64 atoms, 96 k-points, spin-polarised): 9.8 min on 32 vCPUs (AMD EPYC).", "r²SCAN+U relaxation, 2 runs (spin-polarised, 5 steps): 5 s (2 atoms, 8×8×8 k-mesh) and 8 s (4 atoms, 256 k-points) on 4 vCPUs (Intel Xeon).", "r²SCAN+U relaxation (64 atoms, 3×3×3 k-mesh, spin-polarised, 4 steps): 7.8 min on 16 vCPUs (AMD EPYC).", "r²SCAN+U single point with band energies, 2 runs (4 atoms, 1,323 k-points, spin-polarised): 9 s (bands at 156 k-points) and 9 s (bands at 35 k-points) on 4 vCPUs (Intel Xeon).", "r²SCAN+U single point with band energies, 3 runs (64 atoms, 96 k-points, spin-polarised): from 42 min (bands at 97 k-points) to 68 min (bands at 60 k-points) on 16 vCPUs, summing to 2.6 h.", "The learned potential PET-MAD, first guess at the structure, which DFT may not use (2 atoms): 14 s on 4 vCPUs (AMD EPYC).", "r²SCAN single point, 3 runs (2 atoms): from 1 s (8×8×8 k-mesh, spin-polarised) to 2 s (2,000 k-points) on 4 vCPUs (Intel Xeon), summing to 5 s.", "r²SCAN relaxation, 3 runs (2 atoms): from 1 s (8×8×8 k-mesh, 4 steps) to 2 s (6×6×6 k-mesh, 6 steps) on 4 vCPUs (Intel Xeon), summing to 4 s.", "r²SCAN single point with band energies, 2 runs (2 atoms, 2,000 k-points): 1 s (bands at 108 k-points) and 2 s (bands at 2 k-points) on 4 vCPUs (Intel Xeon).", "The learned potential PET-OMat, relaxations of the shaken end members, with the choice of their supercell (64 atoms): 29 s on 4 vCPUs (AMD EPYC).", "icet and the learned potential PET-OMat, search for a special quasirandom structure, and its relaxation to start DFT from (64 atoms): 40 s on 4 vCPUs (AMD EPYC).", "HSE06 single point with band energies (64 atoms, 8 k-points, bands at 3 k-points, spin-polarised): 15 min on 32 vCPUs (AMD EPYC).", "Together these used 58 vCPU-hours.", "Its runs, timed or not, include those on its pure end members."]}}